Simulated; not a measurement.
{"formula": "Rb2CaUSe4", "space_group": "P2/m", "property": "relaxed structure and formation energy", "method": {"name": "r²SCAN+rVV10", "program": "dft", "known_error": "On compounds of Pa to Cm in our tests, with or without rVV10, it missed over 50 measured formation enthalpies by 0.07 to 0.08 eV per atom and 147 volumes by 2.2% on average. Its competing phases and elements may have used any of our builds. Put on one zero, their energies agreed within 0.13 meV per atom in nine of ten, but about one magnetic run in fifty ended in another state."}, "notes": ["A learned potential took the relaxation's first steps, and DFT finished it. No distortion of lower symmetry was looked for, except any that an order of spins or orbitals brings, so the crystal may be unstable against one.", "The values with spin–orbit coupling rest on a further run, with no atom moved and the spins started along c. All the others leave it out. With Pa to Cm we haven't tested the coupling's effect on the formation energy against measurement, and it can differ much between functionals and between programs.", "The hull is built from a list of measured and predicted phases of these elements, in the same method. Most of those were relaxed by a learned potential and then loosely by DFT, which in a few left the potential's cell as it was.", "In our tests the cohesive energies of Th to Cm missed by up to 1 eV per atom.", "A label such as Rb1 counts that element's sites, in the structure's order.", "The formation energy is relative to bcc Rb, fcc Ca, α-U and trigonal Se.", "Our list of phases has no other structure of this formula, so none was compared.", "A partly filled 5f shell has several states in r²SCAN, and a calculation can end in one that is up to 0.1 eV per atom above the lowest, with another gap and another ranking of the magnetic orders.", "The moments on uranium are the spins alone, without the orbital moment, which opposes the spin and is usually as large or larger. The real moments on uranium, and their order, may be quite different, or they may vanish.", "Uranium has no stable isotope, so this crystal is radioactive.", "Its two gaps alone don't show whether spin–orbit coupling has inverted the bands.", "With spin–orbit coupling a gap in r²SCAN+rVV10 is usually too narrow, unless the bands are inverted, so it needn't be nearer the real one than the gap without.", "r²SCAN+rVV10 can choose the wrong magnetic order, or give one to a crystal that really has none."], "caution": "Some of these results are doubtful; see the notes after them.", "structure": {"cell": {"a": 7.348, "b": 4.317, "c": 8.228, "beta": 107.41}, "sites": [["Rb", "1a", 0, 0, 0], ["Rb", "1e", 0.5, 0.5, 0], ["Ca", "1f", 0, 0.5, 0.5], ["U", "1g", 0.5, 0, 0.5], ["Se", "2m", 0.2478, 0, 0.6972], ["Se", "2n", 0.2761, 0.5, 0.3017]], "relaxed_in": "r²SCAN+rVV10", "before_relaxation": {"source": "a calculated one from the Alexandria database", "space_group": "P2/m", "cell": {"a": 7.462, "b": 4.329, "c": 8.325, "beta": 107.24}, "sites": [["Rb", "1a", 0, 0, 0], ["Rb", "1e", 0.5, 0.5, 0], ["Ca", "1f", 0, 0.5, 0.5], ["U", "1g", 0.5, 0, 0.5], ["Se", "2m", 0.2481, 0, 0.6948], ["Se", "2n", 0.2801, 0.5, 0.3055]]}}, "values": {"formation_energy_eV_per_atom": -1.776, "energy_above_hull_meV_per_atom": 0, "cohesive_energy_eV_per_atom": 4.36, "band_gap_eV": 0.52, "gap_is_direct": false, "least_direct_gap_eV": 0.72, "density_g_per_cm3": 5.1, "volume_Å3_per_atom": 31.13, "magnetic_order": "ferromagnetic", "kind_of_order_is_decided_in_this_method": false, "net_moment_μB_per_formula_unit": 2.0, "formation_energy_with_spin_orbit_eV_per_atom": -1.776, "band_gap_with_spin_orbit_eV": 0.34, "dimensions_of_bonding": 3, "is_polar": false, "nearest_neighbours_Å": {"U–Se": 2.8, "Ca–Se": 2.96, "Rb–Se": 3.36}, "neighbours": {"Rb1": "6 Se (4 at 3.45 and 2 at 3.50 Å) [RbSe₆ octahedron, angles 77 to 103°]", "Rb2": "6 Se (2 at 3.36 and 4 at 3.40 Å) [RbSe₆ octahedron, angles 75 to 105°]", "Ca": "6 Se (2 at 2.96 and 4 at 2.97 Å) [CaSe₆ octahedron, angles 84 to 96°]", "U": "6 Se (2 at 2.80 and 4 at 2.90 Å) [USe₆ octahedron, angles 84 to 96°]", "Se1": "1 U at 2.80 Å, 2 Ca at 2.97 Å and 3 Rb (2 at 3.40 and 1 at 3.50 Å)", "Se2": "2 U at 2.90 Å, 1 Ca at 2.96 Å and 3 Rb (1 at 3.36 and 2 at 3.45 Å)"}, "lowest_mixture_of_other_formulas": [{"formula": "Rb2USe3", "space_group": "C2/m", "share_of_atoms": 0.75, "formation_energy_eV_per_atom": -1.571, "structure_is_by_analogy": true}, {"formula": "CaSe", "space_group": "Fm-3m", "share_of_atoms": 0.25, "formation_energy_eV_per_atom": -2.337, "structure_is_from": "the Materials Project"}], "energy_above_that_mixture_meV_per_atom": -13}, "notes_on_the_results": {"notes": ["Through its 6 Se, Ca shares edges with 2 Ca and 4 U. Through its 6 Se, U shares edges with 4 Ca and 2 U. That count leaves out Rb.", "The magnetic order is undecided, since the states that were compared may fill their orbitals differently.", "The band gap is indirect, from Γ to the zone-boundary point k = (0, 0.5, 0.5). Both edges of the gap belong to the majority spin. The least direct gap within one spin lies at the zone-boundary point k = (0.5, 0, −0.5). r²SCAN puts the filled 5f levels of uranium too high and the empty ones too low, so the real gap may be much wider than r²SCAN's. Here k is in the reciprocal axes of the conventional cell."]}, "run_times": {"relaxation_and_ground_state": ["The learned potential PET-OMat, first guess at the structure, which DFT may not use (8 atoms): 8 s on 4 vCPUs (Intel Xeon).", "r²SCAN+rVV10 single point, 7 runs (8 atoms): from 16 s (50 k-points, light settings) to 41 s (48 k-points, spin-polarised, light settings) on 4 vCPUs (Intel Xeon), summing to 3.5 min.", "r²SCAN+rVV10 single point, 10 runs (spin-polarised): from 6 s (16 atoms, 24 k-points, light settings) to 32 s (8 atoms, 168 k-points) on 16 vCPUs, summing to 2.4 min.", "r²SCAN+rVV10 relaxation, 3 runs (spin-polarised): from 1.7 min (8 atoms, 168 k-points, 6 steps) to 9.6 min (16 atoms, 48 k-points, 4 steps) on 16 vCPUs, summing to 15 min.", "r²SCAN+rVV10 single point, 2 runs (16 atoms, 84 k-points, spin-polarised): 5.5 to 6.4 min each on 16 vCPUs.", "r²SCAN+rVV10 single point with band energies, 2 runs (8 atoms, 168 k-points, spin-polarised): 29 s (bands at 25 k-points) and 40 s (bands at 165 k-points) on 16 vCPUs (Intel Xeon).", "r²SCAN+rVV10 single point with band energies (8 atoms, 50 k-points, bands at 17 k-points, spin-polarised): 48 s on 4 vCPUs (Intel Xeon).", "r²SCAN+rVV10+SOC single point with band energies, 2 runs (8 atoms, 50 k-points): 16 s (bands at 17 k-points) and 37 s (with a search for the band edges over many further k-points) on 16 vCPUs.", "Together these used 8.6 vCPU-hours."]}}